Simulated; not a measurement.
{"material": "amorphous SiO₂/largely crystalline HfO₂ with an oxide layer of 75% Ce and 25% V", "family": "dipole layers between amorphous silica and largely crystalline hafnia", "design": {"dopant": "V", "codopant": "Ce", "share": 75}, "added_cations_1e14_per_cm2": {"Ce": 5.44, "V": 1.81}, "method": "Learned potentials made this structure. NEP89 quenched the two films, and PET-MAD relaxed them, and then, with every mass set to 25 u, melted the middle of the stack at 5000 K, held it at 3200 K for 4.5 ps, cooled it to 1400 K in 9 ps and then to 100 K, and relaxed it. r²SCAN at 500 eV (PAW, Γ point, dipole correction) then relaxed it for up to 12 steps, towards 0.12 eV/Å. Atoms tagged 0 stayed where the potentials put them, and those tagged 2 moved as one body. The undoped stacks' and crystalline oxides' values were calculated beforehand in the DFT code, with the same PAW files. A threshold shift is the vacuum step of a blank, which is the same stack with a layer of HfO₂, less this stack's.", "check_against_measurements": "This method missed its check: for six elements, differences between mean shifts were 0.32 V off, where 0.25 was allowed and predicting no change gives 0.44. That supports a large change's direction, and not its size. The other quantities are unchecked. No measured shift was compared for Ce. No measured shift was compared for V.", "limits": "There is no silicon channel, gate metal or fixed charge, and the layer was put at the interface by hand. The potentials have no explicit long-range electrostatics. PET-MAD's energies favour large dipoles more than r²SCAN's do, so it probably exaggerates differences between layers. The slab's free faces can set its gap. The melt's height is fixed by an assumed volume for each oxide, which the added thickness mostly repeats.", "note": "This is one small glass. Its step scatters from glass to glass by 0.6 to 1.2 V, depending on the layer, so only the mean of many is a prediction. A state's shares are as the DFT code divides it among the atoms, and another division would give other shares.", "zero_of_the_shifts": "The blank only adds HfO₂ to HfO₂, which should shift nothing, yet its vacuum step lies 0.26 ± 0.05 V from that of the stack with no layer, for an unknown cause. So the zero of these shifts is unsure by about that much, and those from the blank were mostly more negative than the measured ones.", "threshold_shift_of_all_cells_V": {"mean": -0.461, "standard_error": 0.061, "cells": 122, "mean_from_the_stack_with_no_layer": -0.198}, "r2SCAN": {"vacuum_step_hafnia_less_silica_eV": -0.576, "slab_gap_eV": 0.763, "highest_filled_state_shares": {"Si": 0.0, "O": 0.95, "Hf": 0.04, "V": 0.0, "Ce": 0.0}, "lowest_empty_state_shares": {"Si": 0.0, "O": 0.03, "Hf": 0.0, "V": 0.0, "Ce": 0.97}, "threshold_shift_V": -1.506, "largest_force_left_eV_per_angstrom": 0.114, "dopants": {"Ce": {"effective_coordination_number": 5.14, "oxygen_bond_angstrom": 2.23, "share_of_its_oxygens_on_Si": 0.28, "share_of_its_oxygens_on_Hf": 0.64}, "V": {"effective_coordination_number": 4.06, "oxygen_bond_angstrom": 1.732, "share_of_its_oxygens_on_Si": 0.44, "share_of_its_oxygens_on_Hf": 0.22}}, "Si_O_Si_bridges": 41, "oxygens_on_one_Si": 14, "O_O_bonds": 0}, "structure_from_the_learned_potentials": {"cell_angstrom": [10.5, 10.5, 30.0], "elements": "Si Si Si O O Si O Si O O O O O Si O Si O Si O O O Si O O Si O O O O O Si Si Si O Si Si O Si O O O O Si O Si O O O O O Si Si O O O Si Si O O O Si O O Si O O O O O O O O Hf O O O Hf O O O O O O O O O O O Hf Hf O O O O Hf O Hf Hf Hf Hf Hf O O O O Hf O Hf O Hf Hf O O O O Hf O O Hf O Hf Hf Hf O O Hf Hf O Hf Hf O O O O Hf O O O O O O O O O O O V O V Ce O O Ce O O O O O Ce O Ce O O Ce O O O Ce O", "tags": "1000001001111010101000100000111111001100000110100011111111101111011010001222122122122221111112211121212112121222112111222112211122122121112212211111111111111111111111111", "positions_angstrom": [[4.421, 3.952, 14.012], [4.351, 6.326, 9.037], [2.448, 8.462, 8.188], [2.838, 4.144, 6.348], [7.627, 9.33, 5.49], [5.653, 1.527, 7.937], [5.03, 0.851, 9.291], [7.677, 0.293, 6.184], [6.146, 0.677, 6.618], [8.834, 1.06, 17.115], [6.143, 7.802, 12.293], [4.145, 6.548, 10.645], [1.446, 2.338, 12.184], [7.079, 5.138, 6.29], [5.842, 9.914, 13.618], [1.261, 4.443, 6.598], [8.097, 6.431, 10.101], [0.442, 7.311, 6.538], [4.525, 9.196, 10.824], [1.574, 8.473, 6.804], [0.241, 3.421, 5.796], [9.214, 2.897, 6.113], [9.575, 6.334, 12.328], [8.537, 1.519, 5.454], [8.112, 7.9, 6.12], [5.745, 7.101, 8.878], [7.882, 7.853, 7.741], [10.353, 6.924, 7.989], [9.786, 4.372, 10.398], [7.931, 9.806, 11.719], [0.101, 7.674, 9.436], [9.234, 10.133, 10.809], [7.088, 9.07, 12.93], [0.711, 6.388, 10.257], [7.291, 6.694, 8.73], [4.309, 4.074, 7.026], [3.942, 9.867, 15.335], [4.596, 7.798, 11.655], [3.362, 9.729, 8.536], [4.557, 2.524, 7.339], [8.149, 4.062, 5.729], [8.451, 0.153, 7.602], [8.473, 1.536, 8.471], [9.504, 8.704, 10.019], [3.903, 10.365, 9.91], [7.405, 5.312, 7.882], [1.412, 8.597, 9.403], [3.285, 7.091, 8.102], [7.002, 2.208, 8.54], [9.685, 7.836, 5.686], [1.548, 0.744, 11.903], [8.815, 5.452, 11.199], [8.173, 8.747, 14.093], [6.306, 9.123, 16.154], [3.756, 7.582, 16.881], [2.338, 2.956, 16.163], [2.276, 3.72, 12.047], [8.969, 0.96, 9.9], [2.044, 4.162, 10.501], [4.376, 4.826, 8.461], [10.073, 4.33, 15.545], [4.42, 5.484, 14.476], [6.01, 3.426, 14.11], [0.744, 4.792, 9.775], [0.984, 4.418, 8.217], [2.7, 0.563, 10.759], [0.134, 0.011, 11.557], [9.368, 2.627, 7.711], [2.73, 3.859, 17.409], [7.318, 6.586, 5.556], [1.026, 5.926, 5.96], [5.529, 4.662, 6.101], [1.333, 9.802, 20.315], [3.8, 6.28, 22.724], [6.288, 1.033, 24.483], [3.8, 9.779, 22.726], [3.783, 0.816, 18.351], [6.33, 6.28, 22.526], [1.083, 6.276, 22.547], [5.12, 4.512, 20.777], [6.287, 4.531, 24.48], [3.488, 1.026, 24.544], [5.188, 0.973, 20.952], [8.727, 8.027, 24.546], [1.042, 4.526, 24.503], [6.288, 8.036, 24.476], [9.057, 2.773, 22.732], [7.58, 2.67, 18.76], [6.459, 9.811, 20.399], [3.891, 8.002, 19.074], [10.36, 2.674, 18.987], [0.002, 4.573, 20.895], [0.051, 6.431, 18.874], [6.329, 9.786, 22.522], [2.339, 6.277, 24.127], [3.439, 3.053, 14.953], [1.38, 6.246, 20.402], [6.271, 2.687, 20.415], [10.175, 1.024, 23.026], [9.078, 0.972, 19.146], [7.58, 9.778, 24.111], [0.22, 5.831, 15.332], [1.084, 9.778, 22.546], [5.168, 1.161, 16.732], [2.459, 4.351, 20.216], [2.339, 2.775, 24.126], [5.128, 8.052, 20.83], [10.172, 4.524, 23.029], [10.358, 9.775, 18.989], [7.58, 6.277, 24.113], [2.339, 9.777, 24.127], [9.057, 9.775, 22.73], [10.437, 8.008, 20.89], [2.387, 1.149, 19.891], [6.332, 2.776, 22.524], [1.214, 2.755, 20.452], [5.016, 9.812, 18.876], [7.64, 4.595, 11.941], [7.58, 2.774, 24.113], [3.487, 8.027, 24.543], [4.918, 4.529, 23.007], [4.021, 4.6, 18.798], [6.506, 6.278, 20.421], [1.084, 2.771, 22.544], [3.803, 2.778, 22.728], [9.057, 8.063, 19.313], [2.035, 10.267, 15.219], [9.419, 7.909, 17.171], [4.918, 8.031, 23.005], [4.92, 1.029, 23.006], [2.584, 6.374, 18.713], [1.043, 8.028, 24.504], [8.726, 4.524, 24.544], [2.463, 8.064, 20.592], [10.173, 8.027, 23.029], [0.379, 9.676, 16.071], [10.491, 0.982, 20.917], [7.598, 4.467, 20.616], [1.044, 1.028, 24.504], [8.73, 1.023, 24.545], [7.849, 9.692, 18.787], [9.057, 6.276, 22.734], [3.486, 4.528, 24.542], [5.145, 6.33, 18.918], [7.967, 2.044, 12.654], [7.906, 6.378, 18.913], [5.713, 10.48, 15.405], [8.993, 3.881, 14.336], [7.648, 3.447, 13.268], [1.036, 7.52, 17.008], [7.625, 8.068, 20.754], [7.149, 0.933, 15.205], [4.352, 7.584, 14.99], [7.666, 1.017, 20.603], [5.661, 4.203, 17.244], [1.937, 8.038, 14.95], [0.827, 3.274, 15.609], [1.931, 0.125, 13.337], [8.679, 9.696, 16.127], [4.665, 2.576, 19.026], [0.945, 6.776, 13.293], [9.058, 4.236, 16.804], [2.397, 1.347, 16.603], [6.87, 2.791, 16.662], [3.847, 3.652, 12.493], [1.622, 4.878, 12.983], [2.496, 9.496, 18.441], [9.056, 4.545, 19.052], [3.503, 7.7, 12.846]]}, "structure_after_r2SCAN": {"cell_angstrom": [10.5, 10.5, 30.0], "elements": "Si Si Si O O Si O Si O O O O O Si O Si O Si O O O Si O O Si O O O O O Si Si Si O Si Si O Si O O O O Si O Si O O O O O Si Si O O O Si Si O O O Si O O Si O O O O O O O O Hf O O O Hf O O O O O O O O O O O Hf Hf O O O O Hf O Hf Hf Hf Hf Hf O O O O Hf O Hf O Hf Hf O O O O Hf O O Hf O Hf Hf Hf O O Hf Hf O Hf Hf O O O O Hf O O O O O O O O O O O V O V Ce O O Ce O O O O O Ce O Ce O O Ce O O O Ce O", "tags": "1000001001111010101000100000111111001100000110100011111111101111011010001222122122122221111112211121212112121222112111222112211122122121112212211111111111111111111111111", "positions_angstrom": [[4.329, 3.641, 13.915], [4.351, 6.326, 9.037], [2.448, 8.462, 8.188], [2.838, 4.144, 6.348], [7.627, 9.33, 5.49], [5.653, 1.527, 7.937], [5.032, 0.836, 9.293], [7.677, 0.293, 6.184], [6.146, 0.677, 6.618], [8.798, 0.661, 16.982], [6.144, 7.65, 12.167], [4.103, 6.492, 10.627], [1.329, 2.178, 12.164], [7.079, 5.138, 6.29], [5.784, 9.761, 13.459], [1.261, 4.443, 6.598], [8.075, 6.393, 10.102], [0.442, 7.311, 6.538], [4.524, 9.137, 10.796], [1.574, 8.473, 6.804], [0.241, 3.421, 5.796], [9.214, 2.897, 6.113], [9.453, 6.117, 12.334], [8.537, 1.519, 5.454], [8.112, 7.9, 6.12], [5.745, 7.101, 8.878], [7.882, 7.853, 7.741], [10.353, 6.924, 7.989], [9.718, 4.287, 10.323], [7.869, 9.71, 11.606], [0.112, 7.622, 9.443], [9.199, 10.071, 10.754], [7.049, 8.928, 12.795], [0.655, 6.317, 10.285], [7.291, 6.694, 8.73], [4.309, 4.074, 7.026], [3.861, 9.496, 15.196], [4.58, 7.734, 11.618], [3.362, 9.729, 8.536], [4.557, 2.524, 7.339], [8.149, 4.062, 5.729], [8.451, 0.153, 7.602], [8.473, 1.536, 8.471], [9.494, 8.651, 9.965], [3.914, 10.337, 9.916], [7.405, 5.312, 7.882], [1.44, 8.52, 9.435], [3.285, 7.091, 8.102], [7.002, 2.208, 8.54], [9.685, 7.836, 5.686], [1.503, 0.598, 11.889], [8.711, 5.311, 11.143], [8.129, 8.552, 13.935], [6.202, 8.754, 15.963], [3.585, 7.212, 16.772], [2.216, 2.604, 16.008], [2.195, 3.529, 12.002], [8.982, 0.935, 9.885], [1.956, 4.032, 10.482], [4.376, 4.826, 8.461], [9.96, 3.975, 15.379], [4.289, 5.173, 14.362], [5.925, 3.151, 13.998], [0.691, 4.728, 9.768], [0.984, 4.418, 8.217], [2.688, 0.486, 10.771], [0.092, -0.122, 11.534], [9.368, 2.627, 7.711], [2.562, 3.52, 17.25], [7.318, 6.586, 5.556], [1.026, 5.926, 5.96], [5.529, 4.662, 6.101], [1.176, 9.366, 20.17], [3.657, 5.83, 22.557], [6.144, 0.583, 24.316], [3.657, 9.329, 22.559], [3.669, 0.399, 18.245], [6.186, 5.83, 22.359], [0.939, 5.826, 22.38], [4.976, 4.078, 20.598], [6.143, 4.081, 24.314], [3.345, 0.576, 24.377], [5.036, 0.53, 20.756], [8.584, 7.577, 24.38], [0.899, 4.076, 24.336], [6.144, 7.586, 24.309], [8.913, 2.323, 22.565], [7.464, 2.233, 18.606], [6.326, 9.377, 20.24], [3.76, 7.584, 18.94], [10.242, 2.24, 18.84], [-0.13, 4.132, 20.727], [-0.079, 6.01, 18.724], [6.186, 9.336, 22.355], [2.196, 5.827, 23.96], [3.358, 2.711, 14.837], [1.243, 5.804, 20.261], [6.143, 2.256, 20.254], [10.031, 0.574, 22.86], [8.964, 0.546, 19.022], [7.437, 9.328, 23.944], [0.102, 5.49, 15.22], [0.94, 9.328, 22.379], [5.049, 0.789, 16.582], [2.317, 3.917, 20.042], [2.195, 2.325, 23.959], [4.991, 7.622, 20.666], [10.028, 4.074, 22.862], [10.23, 9.319, 18.808], [7.437, 5.827, 23.946], [2.196, 9.327, 23.96], [8.913, 9.325, 22.563], [10.291, 7.57, 20.725], [2.252, 0.706, 19.742], [6.188, 2.326, 22.357], [1.092, 2.325, 20.303], [4.886, 9.377, 18.701], [7.521, 4.406, 11.795], [7.436, 2.324, 23.946], [3.344, 7.577, 24.376], [4.775, 4.079, 22.84], [3.898, 4.188, 18.635], [6.372, 5.842, 20.262], [0.941, 2.321, 22.378], [3.659, 2.328, 22.561], [8.91, 7.62, 19.162], [1.958, 9.92, 15.145], [9.314, 7.479, 17.02], [4.774, 7.581, 22.838], [4.776, 0.579, 22.84], [2.439, 5.965, 18.564], [0.9, 7.578, 24.337], [8.583, 4.074, 24.378], [2.315, 7.641, 20.433], [10.029, 7.577, 22.862], [0.294, 9.214, 15.902], [10.349, 0.533, 20.742], [7.454, 4.026, 20.451], [0.9, 0.578, 24.337], [8.586, 0.573, 24.378], [7.722, 9.272, 18.61], [8.914, 5.826, 22.568], [3.343, 4.078, 24.375], [5.002, 5.921, 18.762], [7.799, 1.822, 12.455], [7.766, 5.943, 18.759], [5.636, 10.164, 15.264], [8.909, 3.598, 14.127], [7.528, 3.222, 13.096], [0.943, 7.155, 16.942], [7.488, 7.639, 20.595], [7.07, 0.63, 15.12], [4.32, 7.248, 14.921], [7.53, 0.581, 20.453], [5.49, 3.844, 17.099], [1.861, 7.645, 14.831], [0.72, 2.918, 15.41], [1.875, -0.077, 13.303], [8.574, 9.322, 16.048], [4.534, 2.158, 18.851], [0.82, 6.546, 13.268], [8.938, 3.823, 16.622], [2.276, 0.996, 16.468], [6.738, 2.431, 16.54], [3.768, 3.384, 12.389], [1.568, 4.675, 12.958], [2.341, 9.066, 18.255], [8.948, 4.112, 18.903], [3.527, 7.603, 12.83]]}, "run_times": ["melt and quench of 2 cells with the learned potential PET-MAD, 64 runs (169 atoms): 2,076 to 7,426 s each on 4 vCPUs (AMD EPYC, Intel Xeon).", "r²SCAN relaxation, 126 runs (169 atoms): 527 to 4,284 s each on 16 vCPUs (AMD EPYC, Intel Xeon).", "HSE06 single point, 4 runs (169 atoms): 1,064 to 1,341 s each on 16 vCPUs (AMD EPYC, Intel Xeon).", "r²SCAN relaxation, with no result as it passed its time limit: 21,604 s on 16 vCPUs (Intel Xeon)."]}